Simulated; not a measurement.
{"formula": "Y(OH)3", "space_group": "P6_3/m", "property": "point defect", "of": {"defect": "F on O's site"}, "method": {"name": "DD-RSH-CAM supercell at one k-point, with the atoms held where r²SCAN left them after a search in PBEsol, and corrected for its size", "program": "VASP 6.6.1, with our DFT code for the band gap and the permittivities, and pydefect 0.10.1 for the correction", "known_error": "Seventeen donors' levels were 0.19 eV from measured ones on average, but the six deeper than 0.1 eV were 0.4 off and the worst 1.7."}, "notes": ["Charges from +1 to −1 were calculated, in a supercell of 84 atoms whose images lie 9.5 Å apart. There, at one mean-value k-point, away from Γ, VASP relaxed twelve defect structures with PBEsol, and then, with r²SCAN, the best at each charge that the defect held. A relaxation stops, often at its first step in the second functional, once it is predicted to gain under 4 meV more in the first or 8 meV in the second, and that gain is counted. One that runs out of steps may have up to 50 meV left. The size correction (after Kumagai and Oba) uses a static permittivity of 7 to 43 by axis.", "Only the nearest neighbours are listed, so longer bonds may be left out.", "In our tests on nine oxides of Zn, Cd or main-group metals, DD-RSH-CAM's gap was always wider than the measured one, by 0.7 eV on average. So this gap may be too wide, and levels may lie nearer one edge or both than is given.", "The remaining notes are on the crystal's structure and ground state.", "The gap in r²SCAN is typically 20 to 30% too narrow, by our tests."], "caution": "Some of these results are doubtful; see the notes after them.", "values": {"host_band_gap_eV": 7.61, "stable_charges": [1, -1], "transition_levels": [{"charges": "+1/-1", "above_valence_band_eV": 5.18, "below_conduction_band_eV": 2.43}]}, "structure": {"cell": {"a": 6.28, "c": 3.532}, "sites": [["Y", "2c", "1/3", "2/3", 0.25], ["O", "6h", 0.396, 0.0846, 0.25], ["H", "6h", 0.2767, 0.1381, 0.25]], "relaxed_in": "r²SCAN", "starting_structure": "a measured one from the Crystallography Open Database"}, "ground_state": {"method": "r²SCAN", "program": "our DFT code", "energy_above_hull_meV_per_atom": 0, "magnetic_order": "none"}, "notes_on_the_results": {"notes": ["VASP then ran DD-RSH-CAM on three of the defect's structures and on the perfect cell, with the atoms held. Those are the states that were stable in r²SCAN or might become so, and the hybrid hasn't tested any other charge. The valence-band top is the perfect cell's highest level, moved by r²SCAN's step from its k-point to the true top, and the gap of 7.6 eV is DD-RSH-CAM's by our DFT code. DD-RSH-CAM's share of exact exchange falls from 100% at short range to 32% at long range, which is the inverse of the crystal's electronic permittivity, and is half way between at 0.3 Å.", "As the Fermi level rises through the gap, the defect's charge goes from +1 to −1. (+1/−1) lies 5.18 eV above the valence-band top and 2.43 eV below the conduction-band bottom. It takes more than one electron at once (negative U), and there the charge 0 lies 1.31 eV higher.", "Counting from the valence-band top, the study from r²SCAN's energies, in HSE06's gap of 5.6 eV, has (+1/−1) at 3.53 eV. That puts (+1/−1) 2.02 eV below HSE06's conduction-band bottom.", "At a charge of +1, it has 3 H at 1.68 to 2.44 Å and 3 Y at 2.44 to 2.53 Å, where O had 3 H at 0.96 to 2.33 Å and 3 Y at 2.41 to 2.45 Å, and one H atom has moved 1.0 Å away from the defect's site. At a charge of −1, it has 5 H at 2.29 to 2.69 Å, 3 Y at 2.35 to 2.43 Å and 3 O at 2.63 to 2.75 Å, where O had 4 H at 0.96 to 2.77 Å, 3 Y at 2.41 to 2.45 Å and 3 O at 2.71 to 2.83 Å, and one H atom has moved 1.9 Å away from the defect's site.", "At a charge of +1, DD-RSH-CAM leaves a force of 1.3 eV/Å, net of any in the perfect cell, on an atom, so that state might gain up to some tenths of an eV by relaxing.", "The remaining notes are on the crystal's structure and ground state.", "Learned potentials relaxed some other structures of this formula and put them higher, and DFT didn't calculate them, so one may still be lower."]}, "run_times": {"this_property": ["Our DFT code, r²SCAN DFPT permittivity and Born charges with their ground state (14 atoms, 112 k-points, further k-points of its own for the field's response): 7 s on 16 vCPUs (AMD EPYC).", "Our DFT code, RPA@r²SCAN dielectric matrix at one q-point with its ground state (14 atoms, 12 k-points, 1,083 empty bands, 150 eV screening cutoff): 26 s on 16 vCPUs (Intel Xeon).", "Our DFT code, DD-RSH-CAM single point (14 atoms, 54 k-points): 15 s on 16 vCPUs (Intel Xeon).", "Our DFT code, r²SCAN single point (14 atoms, 112 k-points): 4 s on 4 vCPUs (Intel Xeon).", "Our DFT code, HSE06 single point (14 atoms, 54 k-points): 5 s on 16 vCPUs (Intel Xeon).", "Our DFT code, r²SCAN single point with band energies (14 atoms, 200 k-points, bands at 4 k-points): 6 s on 4 vCPUs (Intel Xeon).", "Our DFT code, r²SCAN DFPT Γ-point phonons, permittivity and Born charges with their ground state (14 atoms, 112 k-points, further k-points of its own for the field's response): 14 s on 16 vCPUs (AMD EPYC).", "pydefect, finite-size charge corrections, 19 runs: 2 to 4 s each on 4 vCPUs (AMD EPYC), summing to 50 s.", "Its runs, timed or not, include those on the perfect crystal, and the semilocal search for the defect's structures."]}}